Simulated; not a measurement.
{"material": "amorphous Ge₃₇Te₆₃", "family": "selector and phase-change alloys", "design": {"base": "Ge", "second": "Te", "second_percent": 63, "third": null, "third_percent": 0, "fourth": null, "fourth_percent": 0}, "nominal_atomic_percent": {"Ge": 37.0, "Te": 63.0}, "method": "One cell of this glass, which learned potentials quenched from the melt and DFT then relaxed. One cell's values scatter about the glass's. The melts were cooled under a load, which was chosen to bring six trial glasses near their measured densities. So fast a quench leaves more disorder than a real glass has, and the composition may really crystallise or unmix. VASP then calculated the cells in r²SCAN+rVV10 at one k-point, without spin. A cell counts as relaxed if no force is over 0.15 eV/Å. A learned potential proposes how the ions follow a strain or a field, and directions in which it slides are pinned. That can leave one cell's modulus a fifth too high. The moduli are Voigt's averages, an upper bound. Neighbours are counted within 0.4 Å of the sum of their covalent radii but not across four-membered rings, and their means are over the atoms. The mean bond length averages each kind of bond's median. The formation energy is from the elements' crystals and molecules, whose runs had their own cutoff and k-meshes, with no correction. The electrons' responses are plain r²SCAN's. The spectrum is of independent electrons on a finer mesh, with the empty bands raised by HSE06's shift. Tauc's line is fitted where α is 100,000 to 400,000 per cm. The index is at 1550 nm, from that spectrum alone. The index leaves out the defects' absorption, below the Tauc gap or under 0.25 eV in r²SCAN. A nearly gapless cell's index can be a fifth from the others'.", "check_against_measurements": {"summary": "Against measurements on chalcogenide films and glasses, this method's mean error, and its root-mean-square error in a change, were: density 3% low and 4% (32 cases, and 1 with no value); Young's modulus 14% low and 20% (32 cases); index 7% high and 11% (18 cases); dielectric constant κ 4% high and 24% (8 cases, and 2 with no value); Tauc gap 22% low and 29% (27 cases). Over amorphous materials of all sorts, they were 1% high and 2% for 50 bond lengths, and 1% high and 13% for 53 coordination numbers. Between like materials the Tauc gap did no better than predicting no change. There were too few cases to judge dielectric constant κ. No formation energy or thermal conductivity was compared.", "properties": {"density": {"bar": "met", "least_change_taken_as_resolved": "10%"}, "Young's modulus": {"bar": "missed, with an error in a change of 20%, against a bar of 13% and 44% for predicting no change", "least_change_taken_as_resolved": "22%"}, "refractive index": {"bar": "missed, with an error in a change of 11%, against a bar of 3.5% and 22% for predicting no change", "least_change_taken_as_resolved": "13%"}, "mean bond length": {"bar": "missed, with an error in a change of 2.7% among films, against a bar of 2% and 22% for predicting no change", "least_change_taken_as_resolved": "4%"}, "mean coordination number": {"bar": "missed, with an error in a change of 13% (15% among films), against a bar of 10% and 69% for predicting no change", "least_change_taken_as_resolved": "17%"}}, "failed": {"Tauc gap, between like materials": "an error in a change of 29%, against a bar of 9% and 24% for predicting no change"}}, "atoms_in_the_cell": {"Ge": 37, "Te": 63}, "density_g_per_cm3": 5.337, "youngs_modulus_gpa": 20.614, "mean_coordination": 2.74, "mean_bond_length_angstrom": 2.661, "formation_energy_ev_per_atom": 0.059, "static_dielectric_constant": 24.765, "refractive_index": 4.467, "tauc_gap_ev": 0.476, "bulk_modulus_gpa": 18.267, "shear_modulus_gpa": 7.856, "electronic_dielectric_constant": 14.881, "hse06_gap_between_levels_at_gamma_ev": 0.896, "failures": [], "structure_from_the_learned_potential": {"cubic_cell_side_angstrom": 14.755, "positions_angstrom": {"Ge": [[4.049, 13.554, 5.893], [1.796, 7.368, 9.149], [0.997, 8.169, 3.414], [12.351, 4.056, 1.893], [10.744, 3.38, 5.732], [8.076, 0.984, 13.614], [0.108, 2.85, 11.869], [7.147, 9.839, 5.525], [9.995, 11.126, 7.782], [11.31, 11.534, 10.954], [12.589, 0.424, 12.026], [5.446, 6.034, 9.69], [5.499, 2.333, 3.142], [3.041, 0.442, 8.584], [9.233, 7.053, 5.415], [2.809, 12.78, 11.664], [13.782, 11.221, 4.325], [2.612, 10.317, 11.542], [10.22, 5.835, 9.251], [7.442, 9.466, 9.639], [3.885, 5.518, 2.576], [2.722, 9.169, 0.49], [10.802, 12.105, 14.165], [13.385, 0.448, 3.4], [5.735, 12.023, 13.854], [8.202, 3.867, 12.038], [3.068, 2.722, 9.542], [11.577, 5.9, 11.535], [14.64, 5.763, 9.311], [7.475, 10.569, 0.257], [9.247, 14.53, 6.232], [11.893, 7.656, 2.44], [1.357, 2.867, 2.219], [5.237, 7.495, 7.611], [5.54, 4.1, 14.483], [10.925, 8.649, 13.487], [8.548, 2.149, 8.751]], "Te": [[9.253, 1.54, 4.252], [13.33, 1.799, 5.606], [5.314, 13.447, 11.435], [12.089, 12.944, 3.344], [0.96, 3.611, 8.21], [12.142, 8.94, 11.213], [10.455, 5.042, 3.547], [4.795, 7.841, 14.036], [8.783, 3.291, 14.581], [1.546, 9.964, 9.183], [10.501, 3.341, 10.89], [11.488, 1.476, 1.875], [6.4, 4.874, 2.27], [12.399, 8.986, 4.901], [0.991, 9.295, 13.21], [7.172, 8.262, 1.517], [0.144, 8.024, 5.87], [6.461, 7.007, 5.342], [3.212, 3.54, 4.165], [10.037, 14.35, 12.497], [3.279, 6.502, 11.086], [13.161, 13.087, 0.378], [5.236, 9.881, 12.083], [8.998, 12.355, 1.468], [2.319, 0.732, 6.11], [2.037, 13.697, 13.966], [8.649, 4.511, 7.336], [13.635, 12.745, 12.265], [2.861, 6.67, 6.88], [5.58, 11.012, 3.502], [0.553, 10.518, 2.353], [10.713, 0.577, 8.166], [12.29, 9.733, 0.62], [9.179, 12.024, 5.464], [13.565, 1.758, 9.884], [6.567, 1.833, 11.627], [6.841, 14.483, 0.838], [10.569, 6.134, 13.984], [14.355, 5.459, 11.923], [14.196, 3.962, 3.911], [4.559, 1.698, 0.672], [5.335, 3.647, 8.63], [9.182, 9.017, 3.467], [1.087, 0.2, 2.658], [8.752, 9.973, 12.816], [2.685, 2.438, 12.081], [2.977, 5.268, 0.188], [5.2, 13.747, 8.339], [12.432, 11.544, 8.415], [2.77, 11.411, 5.183], [9.419, 8.538, 7.84], [7.093, 1.225, 6.444], [3.573, 11.886, 0.678], [1.283, 13.706, 9.806], [5.374, 10.055, 7.944], [3.599, 7.933, 3.517], [8.383, 12.026, 9.58], [13.765, 1.794, 13.954], [7.439, 6.334, 11.414], [5.882, 13.735, 4.042], [12.51, 5.638, 7.784], [14.447, 6.537, 1.865], [0.318, 12.301, 6.282]]}}, "structure_relaxed_by_dft": {"cubic_cell_side_angstrom": 14.944, "positions_angstrom": {"Ge": [[4.114, 13.632, 5.87], [1.993, 7.266, 9.113], [1.165, 8.382, 3.394], [12.272, 4.297, 2.222], [10.478, 3.467, 5.65], [8.138, 1.027, 13.758], [14.875, 3.038, 12.092], [7.306, 9.871, 5.65], [10.162, 11.465, 8.008], [11.032, 11.725, 11.287], [12.649, 0.648, 12.429], [5.599, 5.999, 9.755], [5.443, 2.474, 2.896], [3.111, 0.385, 8.621], [9.621, 6.978, 5.544], [2.723, 12.808, 11.699], [14.149, 11.466, 4.366], [2.615, 10.32, 11.546], [10.465, 5.778, 9.375], [7.757, 9.436, 9.784], [3.713, 5.559, 2.246], [2.858, 9.523, 0.426], [11.044, 12.144, 14.688], [13.566, 0.522, 3.522], [6.041, 12.088, 13.617], [8.281, 3.92, 12.149], [3.08, 2.666, 9.662], [11.882, 6.523, 11.473], [0.021, 5.707, 9.244], [7.511, 10.555, 0.589], [9.204, 14.801, 6.391], [12.206, 7.771, 2.617], [0.995, 3.1, 2.225], [5.513, 7.495, 7.686], [5.254, 3.973, 14.416], [10.985, 8.787, 13.934], [8.681, 2.238, 8.984]], "Te": [[9.027, 1.532, 4.342], [13.414, 1.837, 5.746], [5.131, 13.724, 11.637], [12.309, 13.163, 3.557], [0.935, 3.414, 8.311], [12.405, 9.171, 11.71], [9.894, 5.003, 3.44], [4.987, 8.249, 14.285], [8.86, 3.368, 14.668], [1.519, 9.812, 9.222], [10.491, 3.404, 10.825], [11.684, 1.644, 2.018], [6.234, 5.003, 1.911], [12.84, 9.169, 4.994], [1.107, 9.393, 13.358], [8.543, 8.191, 1.535], [0.376, 8.139, 5.894], [6.83, 7.095, 5.378], [3.098, 3.653, 3.955], [10.22, 14.507, 12.905], [3.45, 6.528, 11.134], [13.302, 13.366, 0.572], [5.233, 9.841, 12.07], [9.123, 12.578, 1.595], [2.472, 0.719, 6.095], [1.791, 13.482, 14.049], [8.552, 4.443, 7.356], [13.848, 13.282, 12.689], [3.158, 6.689, 6.838], [5.672, 10.89, 3.621], [0.717, 10.776, 2.344], [10.785, 0.731, 8.188], [12.546, 9.803, 0.819], [9.183, 12.299, 5.739], [13.636, 1.752, 10.183], [6.677, 1.87, 11.718], [6.865, 14.606, 0.676], [10.836, 6.203, 13.913], [14.617, 5.695, 11.867], [14.162, 4.103, 4.245], [4.498, 1.502, 0.52], [5.371, 3.594, 8.719], [9.555, 9.218, 3.875], [1.043, 0.404, 2.638], [8.859, 10.121, 13.185], [2.5, 2.459, 12.207], [2.706, 4.995, 14.88], [5.328, 13.918, 8.262], [12.463, 12.111, 8.889], [2.869, 11.373, 5.54], [9.817, 8.872, 7.976], [6.916, 1.087, 6.438], [3.896, 12.116, 0.381], [1.309, 13.751, 9.726], [5.575, 10.054, 8.166], [3.742, 7.938, 3.304], [8.504, 12.1, 9.947], [13.596, 2.319, 14.26], [7.503, 6.365, 11.563], [6.035, 13.616, 4.084], [12.743, 5.682, 7.861], [14.714, 6.667, 2.027], [0.413, 12.315, 6.496]]}}, "run_times": ["melt and quench on a learned NEP in LAMMPS, and an anneal on PET-MAD-S 1.6, 6 runs (100 atoms): 1,169 to 1,877 s each on 4 vCPUs (AMD EPYC).", "r²SCAN+rVV10 relaxation in VASP, 6 runs (100 atoms): 411 to 1,979 s each on 16 vCPUs (AMD EPYC, Intel Xeon).", "r²SCAN response to a field in VASP, 3 runs (100 atoms): 2,071 to 3,984 s each on 16 vCPUs (AMD EPYC, Intel Xeon).", "r²SCAN+rVV10 force constants in VASP, 3 runs (100 atoms): 583 to 818 s each on 16 vCPUs (AMD EPYC).", "r²SCAN+rVV10 elastic constants in VASP, 6 runs (100 atoms): 784 to 2,289 s each on 16 vCPUs (AMD EPYC, Intel Xeon).", "HSE06 levels in VASP, 4 runs (100 atoms): 196 to 401 s each on 16 vCPUs (AMD EPYC, Intel Xeon).", "r²SCAN optical spectrum in VASP, 4 runs (100 atoms): 448 to 882 s each on 16 vCPUs (AMD EPYC, Intel Xeon).", "r²SCAN response to a field in VASP, with no result: 59 s on 16 vCPUs (Intel Xeon)."]}